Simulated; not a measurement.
{"formula": "K4SbBr", "space_group": "C2/c", "property": "relaxed structure and formation energy", "method": {"name": "r²SCAN+rVV10", "program": "dft"}, "notes": ["A learned potential took the relaxation's first steps, and DFT finished it. No distortion of lower symmetry was looked for, except any that an order of spins or orbitals brings, so the crystal may be unstable against one.", "The values with spin–orbit coupling rest on a further run, with no atom moved. All the others leave it out.", "The hull is built from a list of measured and predicted phases of these elements, in the same method. Most of those were relaxed by a learned potential and then loosely by DFT, which in a few left the potential's cell as it was.", "A label such as K1 counts that element's sites, in the structure's order.", "The formation energy is relative to bcc K, rhombohedral Sb and solid Br₂.", "Our list of phases has no other structure of this formula, so none was compared."], "caution": "Some of these results are doubtful; see the notes after them.", "structure": {"cell": {"a": 10.709, "b": 16.76, "c": 7.881, "beta": 128.2}, "sites": [["K", "8f", 0.1491, 0.2104, 0.1186], ["K", "8f", 0.2207, 0.475, 0.2399], ["Sb", "4e", 0, 0.6317, 0.25], ["Br", "4e", 0, 0.076, 0.25]], "relaxed_in": "r²SCAN+rVV10", "before_relaxation": {"source": "a calculated one from the Alexandria database", "space_group": "C2/c", "cell": {"a": 10.97, "b": 16.911, "c": 8.103, "beta": 129.41}, "sites": [["K", "8f", 0.1531, 0.2122, 0.1184], ["K", "8f", 0.2211, 0.4762, 0.2382], ["Sb", "4e", 0, 0.6304, 0.25], ["Br", "4e", 0, 0.0825, 0.25]]}}, "values": {"formation_energy_eV_per_atom": -0.959, "energy_above_hull_meV_per_atom": 68, "cohesive_energy_eV_per_atom": 2.29, "band_gap_eV": 0.46, "gap_is_direct": false, "least_direct_gap_eV": 0.58, "density_g_per_cm3": 2.14, "volume_Å3_per_atom": 46.32, "magnetic_order": "none", "formation_energy_with_spin_orbit_eV_per_atom": -0.959, "band_gap_with_spin_orbit_eV": 0.41, "least_direct_gap_with_spin_orbit_eV": 0.51, "dimensions_of_bonding": 3, "is_polar": false, "nearest_neighbours_Å": {"K–Br": 3.28, "K–Sb": 3.48}, "neighbours": {"K1": "1 Br at 3.28 Å and 2 Sb at 3.48 and 3.50 Å", "K2": "2 Br at 3.31 and 3.40 Å and 2 Sb at 3.52 and 3.57 Å [KBr₂Sb₂, with angles of 89 to 134°]", "Sb": "8 K at 3.48 to 3.57 Å", "Br": "6 K (2 at 3.28, 2 at 3.31 and 2 at 3.40 Å)"}, "shortest_distances_of_other_pairs_Å": {"K–K": 3.86}, "lowest_mixture_of_other_formulas": [{"formula": "K3Sb", "space_group": "P6_3/mmc", "share_of_atoms": 0.667, "formation_energy_eV_per_atom": -0.551, "structure_is_from": "the Materials Project"}, {"formula": "KBr", "space_group": "Fm-3m", "share_of_atoms": 0.333, "formation_energy_eV_per_atom": -1.979, "structure_is_from": "the Materials Project"}], "energy_above_that_mixture_meV_per_atom": 68}, "notes_on_the_results": {"notes": ["With a gap as narrow as this crystal's, r²SCAN+rVV10 can put the wrong valley lowest, as it does in Ge.", "No moments survive from a start with parallel spins.", "The band gap is indirect, from the zone-boundary point k = (0, 1, 0) to Γ. The least direct gap lies at Γ. Here k is in the reciprocal axes of the conventional cell.", "In r²SCAN+rVV10, a gap as narrow as this crystal's is often half the real one, or less."], "on_the_method": {"known_error": "On compounds with a large volume per atom in our tests, it missed measured formation enthalpies by 0.06 eV per atom and volumes by 1.7% on average. Its competing phases and elements may have used any of our builds. Put on one zero, their energies agreed within 0.13 meV per atom in nine of ten, but about one magnetic run in fifty ended in another state."}}, "run_times": {"relaxation_and_ground_state": ["The learned potential PET-MAD, first guess at the structure, which DFT may not use (12 atoms): 14 s on 4 vCPUs (AMD EPYC).", "r²SCAN+rVV10 single point (12 atoms, 3×3×3 k-mesh, spin-polarised): 15 s on 16 vCPUs (Intel Xeon).", "r²SCAN+rVV10 single point (12 atoms, 24 k-points): 6 s on 4 vCPUs (AMD EPYC).", "r²SCAN+rVV10 relaxation, 2 runs (12 atoms): 17 s (36 k-points, 7 steps) and 31 s (75 k-points, 2 steps) on 16 vCPUs (Intel Xeon).", "r²SCAN+rVV10 single point with band energies, 2 runs (12 atoms, 45 k-points): 5 s (bands at 21 k-points) and 11 s (bands at 93 k-points) on 16 vCPUs.", "r²SCAN+rVV10+SOC single point with band energies (12 atoms, 24 k-points, bands at 12 k-points): 16 s on 16 vCPUs (Intel Xeon).", "Together these used 27 vCPU-minutes."]}}